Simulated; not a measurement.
{"formula": "LiAcVN3", "space_group": "Cmcm", "property": "orbital make-up of the electronic states", "method": {"name": "r²SCAN, with Löwdin's projections of the states", "program": "our DFT code", "known_error": "In our tests on 61 crystals, our DFT code and VASP agreed within 0.05 eV on a centre and 1 point on a share nine times in ten, but another choice of orbitals often changes a share by 10 to 60% of itself, and typically moves a centre by 0.1 eV, or by 0.3 for an early metal's d and 0.7 for a metal's p."}, "notes": ["Our DFT code projects the states on free atoms' orbitals, made orthogonal by Löwdin's method, and our own script averages over energy, so counts and shares are approximate.", "A shell's centre is the mean energy of the middle 80% of its filled states, over all its element's atoms, and its marks are the means around their 10% and 90% points. Its count includes its share of the bonds, so a formally empty shell has one too.", "What a shell has below the lowest energy that is counted, as in the 2s bands of N, O and F, is left out, so its count can be short.", "Energies are from the valence-band top, and states are counted down to −12 eV. A shell may have gaps between its marks, so its centre is a mean and needn't be a level. Weight in a distant band can pull a mark far out, and the centre too.", "The shares of the highest filled and the lowest empty state are means over any states that are degenerate with them. Those within 0.3 eV can differ, since a flatter band nearby can outweigh that state.", "The rest of the states lies in shells that aren't named, such as most elements' outer s, or in no orbital, as between the atoms. Most metals' empty p shells aren't projected on, so their neighbours' counts and shares take in part of that weight.", "The d shell of Ac is wide enough to take in part of the neighbours' states, so its weight in the filled states can be too high.", "The f shell of Ac is empty in the free atom, so its count is mixed in from other states, and its weight in the filled states depends much on the projection.", "r²SCAN puts the empty f levels of Ac too low, so their share of the lowest empty states can be too high.", "The values leave out spin–orbit coupling."], "structure": {"cell": {"a": 5.557, "b": 9.903, "c": 5.367}, "sites": [["Li", "4c", 0, 0.0678, 0.25], ["Ac", "4c", 0, 0.778, 0.25], ["V", "4c", 0, 0.4495, 0.25], ["N", "4c", 0, 0.2699, 0.25], ["N", "8e", 0.2669, 0, 0]], "relaxed_in": "r²SCAN", "starting_structure": "a calculated one from the Alexandria database"}, "values": {"filled_shells": {"Ac 6d": {"electrons_per_atom": 1.3, "centre_eV": -2.97, "lower_mark_eV": -4.5, "upper_mark_eV": -1.1}, "Ac 5f": {"electrons_per_atom": 0.4, "centre_eV": -2.44, "lower_mark_eV": -4.2, "upper_mark_eV": -0.8}, "V 3d": {"electrons_per_atom": 3.1, "centre_eV": -3.51, "lower_mark_eV": -4.7, "upper_mark_eV": -1.6}, "N 2p": {"electrons_per_atom": 4.0, "centre_eV": -2.73, "lower_mark_eV": -4.5, "upper_mark_eV": -0.8}}, "shares_within_0.3_eV_of_the_valence_band_top_percent": {"N 2p": 80, "V 3d": 13, "Ac 6d": 2, "Ac 5f": 2, "the rest": 3}, "shares_within_0.3_eV_of_the_conduction_band_bottom_percent": {"V 3d": 71, "N 2p": 14, "Ac 6d": 7, "Ac 5f": 5, "the rest": 4}, "shares_of_the_highest_filled_state_percent": {"N 2p": 88, "V 3d": 7, "Ac 5f": 1, "the rest": 4}, "shares_of_the_lowest_empty_state_percent": {"V 3d": 74, "Ac 6d": 10, "N 2p": 9, "Ac 5f": 4, "the rest": 4}}, "ground_state": {"method": "r²SCAN", "program": "our DFT code", "energy_above_hull_meV_per_atom": 28, "magnetic_order": "none"}, "notes_on_the_results": {"notes": ["The remaining notes are on the crystal's structure and ground state.", "At its size, the gap in r²SCAN is typically 20 to 40% too narrow, by our tests, and can be under half the real one."]}, "run_times": {"this_property": ["Our DFT code, r²SCAN single point with density of states (12 atoms, 6×6×6 k-mesh, 1,584-point k-mesh for the density of states): 40 s on 16 vCPUs (Intel Xeon)."]}}